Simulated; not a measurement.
{"material": "Nb₂AlC on O-terminated diamond(111)", "family": "contacts to diamond", "design": {"semiconductor": "diamond", "face": "(111)", "contact": "Nb2AlC", "termination": "O"}, "name": "Nb₂AlC on O-terminated diamond(111)", "semiconductor": "diamond", "semiconductor_face": "(111)", "contact": "Nb2AlC", "contact_structure": "MAX phase", "contact_space_group": "P6_3/mmc", "spin": "none, so any magnetic order is left out", "terminating_element": "O", "segregated_element": null, "method": "Periodic cells of alternating semiconductor and contact, each with two interfaces and its own orientation of the contact, which takes the strain. The learned potential PET-MAD chose each cell's endings and arrangement. Our DFT code then relaxed all but the semiconductor's middle in r²SCAN (PAW, 480 eV). A barrier joins r²SCAN's Fermi level to the bulk's HSE06 band edges through the electrostatic potential in that middle, with spin–orbit coupling in the valence edge. It and the interface energy are means of the cell's two interfaces. The interface energy is against the bulk semiconductor and the strained contact, whose strain energy is the learned potential's, at the chemical potentials given, which are in the middle of any range that is left free, and against the pure element for any added atoms. That with no reservoir has each cell at the potentials that favour it least, of those that the two crystals allow. A relaxation has settled once its forces are under 0.12 eV/Å and the next step promises under 0.03 eV, or once they are under 0.35 eV/Å and two steps have gained under 0.03 eV.", "check_against_measurements": {"summary": "This method failed its comparison with measurements on such contacts. Against published hole barriers of 38 contacts on bare or terminated diamond, it was 0.62 eV off (root mean square), and 0.31 eV too high on average. The difference between two contacts or terminations was 0.66 eV off, which ties with the 0.67 eV of predicting none. Compounds and interface energies are unchecked. That comparison came before terminated faces were made to keep their order, and a rerun of most of those cases was no better. The calculated gap is 5.30 eV, against a measured 5.47 (as quoted by Baumann and Nemanich, Journal of Applied Physics 83, 2072, 1998). So these values are this method's, and aren't known to be a real contact's.", "properties": {}}, "notes": ["with one cell, the barrier is that of the arrangement found, and another search could give a different one", "the interface energy includes the added atoms' binding, against their own gas or crystal, so it can be negative", "every interface is clean and at 0 K; the search lets the outer 3 to 4 Å of each crystal mix, which for a reactive metal can take up most or all of the contact, as that may be only 11 Å thick", "the search is short and can miss the lowest arrangement, and the barriers have no image lowering or band bending", "the k-mesh is shifted to leave out the zone's centre, so states at a band's very edge aren't sampled; a negative barrier means that the Fermi level lies in the band, and its size is rough", "VASP supplied the band edges' small steps from the k-mesh to the true extrema, and the spin–orbit shift", "each face has one terminating atom for each of its outer atoms, and the search favoured arrangements that keep that layer on it under the contact"], "electron_barrier_eV": 3.81, "hole_barrier_eV": 1.49, "hse06_band_gap_eV": 5.3, "interface_energy_J_per_m2": -4.45, "interface_energy_with_no_reservoir_J_per_m2": -3.08, "values_are": "means over the cells", "cells_without_a_result": 0, "barrier_standard_error_eV": 0.52, "barrier_standard_error_is": "from the 0.52 eV by which such a contact's cells usually scatter", "chemical_potentials_against_the_elements_eV": {"C": 0.0, "Nb": -0.63, "Al": -1.25}, "cells": [{"contact_face": "(0001)", "contact_strains_percent": [-6.4, -6.4], "area_angstrom2": 22.0, "formula": "C89Al6Nb18O8", "electron_barrier_eV": 3.81, "hole_barrier_eV": 1.49, "interface_energy_J_per_m2": -4.45, "k_mesh": [6, 6, 1], "largest_force_eV_per_angstrom": 0.29, "relaxation_settled": true, "thickest_mixed_layer_angstrom": 0.0, "contact_atoms": 33, "contact_atoms_over_3.6_angstrom_from_the_semiconductors": 27, "structure_from_the_learned_potential": {"lattice_angstrom": [[5.035, 0.0, 0.0], [-2.518, 4.361, 0.0], [0.778, -1.405, 42.732]], "species": ["Nb", "Nb", "Nb", "C", "C", "C", "Nb", "Nb", "Nb", "O", "O", "O", "O", "C", "C", "C", "C", "C", "C", "C", "C", "C", "C", "C", "C", "C", "C", "C", "C", "C", "C", "C", "C", "C", "C", "C", "C", "C", "C", "C", "C", "C", "C", "C", "C", "C", "C", "C", "C", "C", "C", "C", "C", "C", "C", "C", "C", "C", "C", "C", "C", "C", "C", "C", "C", "C", "C", "C", "C", "C", "C", "C", "C", "C", "C", "C", "C", "C", "C", "C", "C", "C", "C", "C", "C", "C", "C", "C", "C", "C", "C", "C", "C", "O", "O", "O", "O", "Nb", "Nb", "Nb", "C", "C", "C", "Nb", "Nb", "Nb", "Al", "Al", "Al", "Nb", "Nb", "Nb", "C", "C", "C", "Nb", "Nb", "Nb", "Al", "Al", "Al"], "cartesian_positions_angstrom": [[1.698, 2.876, -15.425], [4.214, 1.424, -15.422], [-0.819, 4.332, -15.416], [0.878, 1.415, -14.085], [0.86, 4.353, -14.084], [3.352, 2.871, -14.078], [0.017, 2.874, -12.853], [2.522, 4.338, -12.76], [2.539, 1.432, -12.685], [1.17, 0.83, -11.216], [2.447, 2.934, -11.185], [3.741, 0.724, -11.148], [-0.214, 3.054, -10.893], [0.679, 1.091, -9.959], [1.94, 3.246, -9.947], [4.317, 0.426, -9.931], [0.515, 2.628, -9.867], [1.239, 0.753, -8.522], [2.495, 2.933, -8.516], [3.805, 0.716, -8.473], [0.044, 2.893, -8.431], [2.522, 1.467, -8.06], [-1.256, 3.646, -8.057], [0.002, 1.456, -7.88], [1.265, 3.644, -7.874], [2.508, 1.459, -6.45], [-1.265, 3.639, -6.452], [0.002, 1.455, -6.388], [1.258, 3.637, -6.383], [3.769, 2.186, -5.92], [2.506, 0.008, -5.918], [1.261, 2.181, -5.89], [0.002, 0.002, -5.893], [2.511, 0.007, -4.368], [3.771, 2.186, -4.369], [1.258, 2.178, -4.353], [0.002, 0.002, -4.351], [1.259, 0.727, -3.844], [-0.004, 2.914, -3.85], [3.771, 0.732, -3.853], [2.517, 2.908, -3.844], [1.259, 0.727, -2.313], [0.0, 2.907, -2.313], [3.777, 0.727, -2.313], [2.518, 2.907, -2.313], [2.518, 1.454, -1.799], [1.259, 3.634, -1.799], [0.0, 1.454, -1.799], [-1.259, 3.634, -1.799], [2.518, 1.454, -0.257], [1.259, 3.634, -0.257], [0.0, 1.454, -0.257], [-1.259, 3.634, -0.257], [-1.259, 2.18, 0.257], [-2.518, 4.361, 0.257], [1.259, 2.18, 0.257], [0.0, 4.361, 0.257], [-1.259, 2.18, 1.799], [-2.518, 4.361, 1.799], [1.259, 2.18, 1.799], [0.0, 4.361, 1.799], [0.0, 2.907, 2.313], [1.259, 0.727, 2.313], [2.518, 2.907, 2.313], [3.777, 0.727, 2.313], [0.005, 2.905, 3.845], [1.26, 0.731, 3.857], [2.515, 2.907, 3.841], [3.779, 0.723, 3.855], [-1.258, 3.626, 4.348], [1.261, 3.626, 4.365], [2.522, 1.462, 4.364], [0.0, 1.459, 4.366], [-1.257, 3.623, 5.89], [1.264, 3.624, 5.904], [2.525, 1.458, 5.913], [0.008, 1.457, 5.917], [2.519, -0.002, 6.385], [0.007, -0.001, 6.402], [1.265, 2.174, 6.446], [3.787, 2.176, 6.449], [2.524, 0.005, 7.877], [2.518, 4.364, 7.905], [1.26, 2.182, 8.043], [-1.261, 2.177, 8.05], [-0.0, 2.949, 8.464], [3.778, 0.683, 8.479], [1.264, 0.685, 8.476], [2.518, 2.934, 8.505], [0.005, 3.471, 9.887], [3.763, 0.041, 9.941], [2.509, 3.509, 9.94], [1.272, 0.016, 9.941], [0.016, 2.631, 10.909], [2.484, 2.871, 11.155], [3.753, 0.652, 11.177], [1.29, 0.579, 11.206], [2.485, 1.466, 12.681], [4.996, 0.008, 12.753], [-0.046, 2.93, 12.862], [4.137, 1.455, 14.075], [1.66, 2.917, 14.076], [1.638, 0.042, 14.087], [0.803, 1.472, 15.407], [3.317, 2.923, 15.412], [3.318, 0.02, 15.414], [4.998, 0.016, 17.734], [2.478, 1.469, 17.735], [-0.038, 2.922, 17.736], [3.316, 2.928, 20.059], [3.316, 0.021, 20.059], [0.799, 1.474, 20.059], [1.638, 0.022, 21.365], [4.156, 1.475, 21.365], [1.638, 2.929, 21.365], [4.997, 0.023, 22.67], [2.48, 1.477, 22.67], [-0.038, 2.93, 22.67], [3.321, 2.93, 24.993], [3.32, 0.022, 24.993], [0.802, 1.476, 24.99]]}, "structure_relaxed_in_r2scan": {"lattice_angstrom": [[5.035, 0.0, 0.0], [-2.518, 4.361, 0.0], [0.852, -1.328, 42.782]], "species": ["Nb", "Nb", "Nb", "C", "C", "C", "Nb", "Nb", "Nb", "O", "O", "O", "O", "C", "C", "C", "C", "C", "C", "C", "C", "C", "C", "C", "C", "C", "C", "C", "C", "C", "C", "C", "C", "C", "C", "C", "C", "C", "C", "C", "C", "C", "C", "C", "C", "C", "C", "C", "C", "C", "C", "C", "C", "C", "C", "C", "C", "C", "C", "C", "C", "C", "C", "C", "C", "C", "C", "C", "C", "C", "C", "C", "C", "C", "C", "C", "C", "C", "C", "C", "C", "C", "C", "C", "C", "C", "C", "C", "C", "C", "C", "C", "C", "O", "O", "O", "O", "Nb", "Nb", "Nb", "C", "C", "C", "Nb", "Nb", "Nb", "Al", "Al", "Al", "Nb", "Nb", "Nb", "C", "C", "C", "Nb", "Nb", "Nb", "Al", "Al", "Al"], "cartesian_positions_angstrom": [[1.626, 2.805, -15.418], [4.132, 1.347, -15.415], [-0.9, 4.261, -15.42], [0.794, 1.361, -14.094], [0.77, 4.261, -14.079], [3.298, 2.807, -14.07], [-0.051, 2.793, -12.847], [2.445, 4.287, -12.745], [2.47, 1.379, -12.681], [1.113, 0.815, -11.235], [2.487, 2.905, -11.172], [3.72, 0.7, -11.162], [-0.194, 3.043, -10.931], [0.646, 1.074, -9.97], [1.937, 3.223, -9.952], [4.286, 0.402, -9.94], [0.506, 2.608, -9.883], [1.217, 0.736, -8.537], [2.481, 2.916, -8.524], [3.79, 0.703, -8.475], [0.032, 2.879, -8.442], [2.5, 1.447, -8.067], [-1.268, 3.629, -8.067], [-0.014, 1.445, -7.888], [1.248, 3.631, -7.879], [2.504, 1.452, -6.458], [-1.269, 3.629, -6.458], [-0.009, 1.445, -6.393], [1.256, 3.63, -6.39], [3.76, 2.177, -5.923], [2.506, -0.001, -5.924], [1.253, 2.174, -5.894], [-0.003, -0.008, -5.894], [2.506, 0.002, -4.372], [3.768, 2.18, -4.375], [1.256, 2.172, -4.356], [0.003, -0.002, -4.36], [1.255, 0.723, -3.846], [-0.008, 2.906, -3.858], [3.771, 0.724, -3.86], [2.514, 2.905, -3.853], [1.259, 0.727, -2.313], [0.0, 2.907, -2.313], [3.777, 0.727, -2.313], [2.518, 2.907, -2.313], [2.518, 1.454, -1.799], [1.259, 3.634, -1.799], [0.0, 1.454, -1.799], [-1.259, 3.634, -1.799], [2.518, 1.454, -0.257], [1.259, 3.634, -0.257], [0.0, 1.454, -0.257], [-1.259, 3.634, -0.257], [-1.259, 2.18, 0.257], [-2.518, 4.361, 0.257], [1.259, 2.18, 0.257], [0.0, 4.361, 0.257], [-1.259, 2.18, 1.799], [-2.518, 4.361, 1.799], [1.259, 2.18, 1.799], [0.0, 4.361, 1.799], [0.0, 2.907, 2.313], [1.259, 0.727, 2.313], [2.518, 2.907, 2.313], [3.777, 0.727, 2.313], [0.002, 2.905, 3.852], [1.261, 0.728, 3.859], [2.518, 2.902, 3.848], [3.775, 0.729, 3.86], [-1.26, 3.629, 4.362], [1.263, 3.629, 4.368], [2.517, 1.458, 4.369], [0.001, 1.456, 4.372], [-1.259, 3.626, 5.9], [1.26, 3.626, 5.906], [2.518, 1.464, 5.911], [0.002, 1.46, 5.922], [2.518, 0.008, 6.391], [0.002, -0.001, 6.404], [1.262, 2.176, 6.453], [3.775, 2.177, 6.451], [2.52, 0.011, 7.886], [2.517, 4.364, 7.909], [1.256, 2.181, 8.05], [-1.26, 2.18, 8.047], [-0.001, 2.947, 8.476], [3.777, 0.694, 8.482], [1.26, 0.69, 8.487], [2.515, 2.927, 8.518], [0.001, 3.49, 9.892], [3.769, 0.058, 9.939], [2.507, 3.509, 9.951], [1.268, 0.026, 9.955], [0.024, 2.681, 10.949], [2.472, 2.88, 11.17], [3.776, 0.693, 11.162], [1.28, 0.586, 11.212], [2.47, 1.446, 12.673], [4.974, -0.008, 12.74], [-0.068, 2.932, 12.866], [4.14, 1.476, 14.079], [1.625, 2.915, 14.077], [1.628, 0.021, 14.097], [0.792, 1.472, 15.424], [3.3, 2.93, 15.428], [3.313, 0.029, 15.414], [4.988, 0.028, 17.75], [2.471, 1.478, 17.749], [-0.044, 2.935, 17.74], [3.308, 2.928, 20.059], [3.307, 0.02, 20.058], [0.789, 1.474, 20.06], [1.631, 0.023, 21.391], [4.148, 1.476, 21.392], [1.631, 2.93, 21.391], [4.99, 0.025, 22.725], [2.471, 1.478, 22.724], [-0.046, 2.932, 22.722], [3.308, 2.928, 25.035], [3.309, 0.019, 25.035], [0.79, 1.474, 25.044]]}}], "notes_on_the_results": {"notes": ["the search could add or remove atoms at the chemical potentials given, as if from a reservoir, and the interface energy includes what that gained; had the two crystals been their only source, with pure elements left over, the same cells would give −3.08 J/m², or less if those elements reacted in turn"]}, "run_times": ["structure search with the learned potential PET-MAD (121 atoms): 1,487 s on 16 vCPUs (AMD EPYC).", "r²SCAN relaxation in our DFT code (121 atoms): 180 s on 16 vCPUs (AMD EPYC).", "r²SCAN single point in our DFT code (121 atoms): 178 s on 16 vCPUs (AMD EPYC)."]}